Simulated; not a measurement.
{"formula": "TiS2", "space_group": "R-3m", "property": "point defect", "of": {"defect": "Al on Ti's site"}, "method": {"name": "HSE06 supercell at one k-point, with the atoms held where r²SCAN+rVV10 left them after a search in PBEsol, and corrected for its size", "program": "VASP 6.6.1, with our DFT code for the band gap and the permittivities, and pydefect 0.10.1 for the correction", "known_error": "Only two deep acceptors' levels were checked, which were 0.06 and 0.13 eV deeper than measured."}, "notes": ["Charges from +1 to −1 were calculated, in a supercell of 48 atoms whose images lie 10.1 Å apart. There, at one mean-value k-point, away from Γ, VASP relaxed seven defect structures with PBEsol, and then, with r²SCAN+rVV10, the best at each charge that the defect held. A relaxation stops, often at its first step in the second functional, once it is predicted to gain under 4 meV more in the first or 8 meV in the second, and that gain is counted. One that runs out of steps may have up to 50 meV left. The size correction (after Kumagai and Oba) uses a static permittivity of 6 to 130 by axis.", "Only the nearest neighbours are listed, so longer bonds may be left out.", "A shallow level's depth isn't the hybrid's own, since the model takes its mass and permittivity from the study in r²SCAN."], "caution": "Some of these results are doubtful; see the notes after them.", "structure": {"cell": {"a": 3.41, "c": 18.91}, "sites": [["Ti", "3a", 0, 0, 0], ["S", "6c", 0, 0, 0.4076]], "relaxed_in": "r²SCAN+rVV10", "starting_structure": "a calculated one from the Materials Project"}, "values": {"host_band_gap_eV": 0.66, "stable_charges": [0, -1], "transition_levels": [{"charges": "0/-1", "above_valence_band_eV": 0.0, "below_conduction_band_eV": 0.66, "kind": "shallow acceptor"}]}, "ground_state": {"method": "r²SCAN+rVV10", "program": "our DFT code", "energy_above_hull_meV_per_atom": 27, "magnetic_order": "none"}, "notes_on_the_results": {"notes": ["VASP then ran HSE06 on two of the defect's structures and on the perfect cell, with the atoms held. Those are the states that were stable in r²SCAN or might become so, and the hybrid hasn't tested any other charge. The valence-band top is the perfect cell's highest level, moved by r²SCAN's step from its k-point to the true top, and the gap of 0.7 eV is HSE06's by our DFT code.", "As the Fermi level rises through the gap, the defect's charge goes from 0 to −1. (0/−1) is shallow: no deeper state of its hole was found, and a hydrogen-like model with a calculated band mass of 0.26 free-electron masses binds it by under 0.01 eV. No positive state was found to be stable in the gap.", "Counting from the valence-band top, the study from r²SCAN+rVV10's energies, in the same gap, has (0/−1) shallow, under 0.01 eV from the valence-band top by a hydrogen-like model.", "At a charge of −1, it has 6 S at 2.40 Å, where Ti had 6 S at 2.42 Å.", "In HSE06 some of the charge is in a band at a charge of 0, so that state is left out.", "These further numbers aren't settled. A state at a charge of 0 isn't counted, since some of the charge is in a band. If it is counted, then by HSE06's own states, at 0 and −1, (0/−1) lies 0.36 eV inside the valence band. The energy of so spread a hole depends on the cell. At its one k-point, the perfect crystal's highest filled level lies 0.51 eV below the valence-band top, and the hole gains up to 0.13 eV by exchange with itself.", "The remaining notes are on the crystal's structure and ground state.", "The crystal's relaxation moved far from the starting structure.", "The crystal lies 27 meV per atom above another structure of this formula, one from the Materials Project in space group P-3m1.", "In r²SCAN+rVV10, a gap as narrow as this crystal's is often half the real one, or less."]}, "run_times": {"this_property": ["Our DFT code, r²SCAN single point, 2 runs (3 atoms): 5 s (196 k-points) and 6 s (722 k-points) on 4 vCPUs (AMD EPYC).", "Our DFT code, r²SCAN single point with band energies, 3 runs (3 atoms, 432 k-points): from 5 s (bands at 8 k-points) to 7 s (bands at 214 k-points) on 4 vCPUs (AMD EPYC), summing to 17 s.", "Our DFT code, HSE06 single point with band energies (3 atoms, 256 k-points, bands at 1 k-point): 15 s on 16 vCPUs (AMD EPYC).", "Our DFT code, HSE06 single point (3 atoms, 256 k-points): 9 s on 16 vCPUs (AMD EPYC).", "Our DFT code, r²SCAN DFPT Γ-point phonons, permittivity and Born charges with their ground state (3 atoms, 722 k-points, 3,136-point k-mesh for the density and further k-points of its own for the field's response): 26 s on 16 vCPUs (AMD EPYC).", "pydefect, finite-size charge corrections, 7 runs: 4 s each on 4 vCPUs (AMD EPYC), summing to 28 s.", "Its runs, timed or not, include those on the perfect crystal, and the semilocal search for the defect's structures."]}}